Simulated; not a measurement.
{"formula": "Hf3ZrO8", "space_group": "P-1", "property": "barrier to an ion's migration", "of": {"ion": "O", "charge": -2, "mechanism": "vacancy", "path": "the easiest"}, "method": {"name": "r²SCAN in a supercell, on paths from nudged elastic bands in the learned potential PET-MAD", "program": "The DFT code, with UPET 0.3.1 and ASE 3.30 for the paths", "known_error": "For doubly charged ions in crystals without moments we have compared only four barriers with measurements, which plain r²SCAN missed by 0.1 to 0.3 eV, three of them too low."}, "notes": ["The barrier is the least energy, above the lowest form of one isolated vacancy, at which the hops that were found join into an endless path. The energy to make the vacancy, its binding to other defects, and zero-point motion are left out.", "The supercell has 96 atoms and repeats every 10.6 Å, with the crystal's lattice held. The vacancy is made by removing O²⁻, against a uniform background charge, so no polaron goes with it.", "The potential's own figures and the size corrections come from structures that the learned potential PET-MAD relaxed and DFT didn't. The potential was trained on r²SCAN, and has no notion of charge.", "Each energy has its own size correction, for the strain between the defect and its periodic copies, which the potential finds in a cell of 288 atoms. By a sum over point charges, the charge's interaction with its copies makes the barrier too high by about 0.5 eV divided by the static permittivity, which wasn't calculated.", "An element's sites are numbered in the order in which the structure lists them.", "The search follows a limited number of forms and hops, and can miss a lower path.", "Fixed settings of the search for hops, unless a run says otherwise: BFGS relaxes the defect's forms to 0.015 eV/Å or for 150 steps, whichever comes first. Each hop is first relaxed halfway along, in up to 5 of the roomiest ways past the atoms in between. Only hops that may bear on a barrier, and a few more, get a band, by one of those ways. Another way gets one only if its middle lies below that band's top, so a lower way can be missed. A band starts with 5 to 9 images between its ends, and has springs of 1 eV/Å² and the improved tangent. FIRE moves it to 0.3 eV/Å or for 25 steps, and then, with its top image climbing and looser limits for the others, to 0.04 eV/Å or for 80 steps. A band that passes a resting place is split there. A top image that hasn't settled is then moved on its own, by BFGS. A hop is given up if its ends relax to other places, if over 0.12 eV/Å is left on its top image, or if an atom jumps over 2.2 Å between images. In a larger cell BFGS relaxes each form and saddle to 0.01 eV/Å or for 110 steps, with a saddle kept from moving along its band. Any band still running 120 minutes into the search is stopped, and so is any relaxation at 180 minutes.", "Fixed settings of DFT's correction of a hop: it takes up to 10 quasi-Newton steps, which start from the potential's force constants and move no atom over 0.2 Å. They end once the next is predicted to change the energy by under 0.02 eV, or 0.06 after the last that is allowed, and that change is added. A saddle whose first forces reach 0.15 eV/Å (rms) is also tested by a step off it, if any step is left.", "The values leave out spin–orbit coupling.", "The remaining notes are on the crystal's structure and ground state.", "The gap in r²SCAN is typically 20 to 30% too narrow, by our tests."], "values": {"barrier_eV": 0.8, "path_crosses_the_crystal": "along b", "hops_calculated_in_DFT": [{"between": "O8 and O5", "length_Å": 2.79, "saddle_above_the_lowest_form_eV": 0.77}, {"between": "O8 and O5", "length_Å": 2.79, "saddle_above_the_lowest_form_eV": 0.8}, {"between": "O7 and O6", "length_Å": 2.78, "direction": "in the bc plane", "saddle_above_the_lowest_form_eV": 0.8}, {"between": "O7 and O6", "length_Å": 2.8, "direction": "in the bc plane", "saddle_above_the_lowest_form_eV": 0.82}], "energy_above_the_lowest_form_eV": {"O8": 0.0, "O5": 0.01, "O7": 0.01, "O6": 0.06}, "neighbours_of_the_moving_ion": {"at_the_limiting_saddle": "1 Hf at 2.05 Å and 1 Zr at 2.17 Å", "nearest_other_atom_there": "O at 2.65 Å", "nearest_Hf_there_had_they_not_moved": "1.94 Å", "nearest_Hf_when_it_is_on_its_lattice_site": "2 at 2.04 to 2.14 Å"}, "size_correction_in_the_barrier_eV": -0.01, "by_the_learned_potential_alone": {"barrier_eV": 0.79, "energies_along_the_limiting_hop_without_size_correction_eV": [0.0, 0.48, 0.8, 0.73, 0.54, 0.2, 0.03], "limiting_hop_bows_by_Å": 0.4}}, "structure": {"cell": {"a": 5.124, "b": 5.304, "c": 10.385, "alpha": 89.94, "beta": 89.92, "gamma": 80.54}, "sites": [["Hf", "2i", 0.2232, 0.2082, 0.4791], ["Hf", "2i", 0.2236, 0.2084, 0.9794], ["Hf", "2i", 0.2244, 0.7089, 0.7712], ["Zr", "2i", 0.224, 0.7088, 0.2711], ["O", "2i", 0.0497, 0.9791, 0.1281], ["O", "2i", 0.0504, 0.4769, 0.1206], ["O", "2i", 0.0526, 0.9777, 0.6284], ["O", "2i", 0.0536, 0.4797, 0.6207], ["O", "2i", 0.4289, 0.3458, 0.8335], ["O", "2i", 0.4303, 0.342, 0.3333], ["O", "2i", 0.4306, 0.844, 0.4175], ["O", "2i", 0.4314, 0.8451, 0.9164]], "relaxed_in": "r²SCAN", "starting_structure": "an ordered model of a disordered alloy, made by putting other elements into a structure from the Materials Project or the Crystallography Open Database and relaxing it with the learned potential PET-OMat"}, "ground_state": {"method": "r²SCAN", "program": "dft", "energy_above_hull_meV_per_atom": 0, "magnetic_order": "none"}, "notes_on_the_results": {"notes": ["As the potential relaxes it, without DFT, the vacancy is lowest at O8. It is as low at O7, 0.02 eV higher at O5, 0.05 eV higher at O6 and 0.62 eV higher at O2.", "On the potential's vacancy and saddle, r²SCAN found forces of 0.09 eV/Å (rms). Relaxing them in r²SCAN moved atoms by up to 0.04 Å. That took 1 step for the vacancy and 1 step for the saddle.", "Of 53 candidate hops, the potential has a finished band for 19. With no correction for the cell's size, it has the limiting hop's top at 0.80 eV. The lowest hops that this calculation left to the potential are one from O5 to O2, of 2.53 Å, with its top at 0.80 eV; one from O8 to O1, of 2.53 Å, at 0.99 eV; one from O6 to O4, of 2.55 Å, at 1.00 eV. Those with no finished band include one from O2 to O1, of 2.66 Å along b, whose roughly relaxed middle lies at 1.82 eV.", "By the potential alone, on structures that it relaxed and with its size corrections, joining hops into one network in the ab plane takes 0.23 eV more than its own easiest path.", "Joining hops into one network in all three directions takes 0.97 eV, by a calculation that rests partly on structures which only the potential relaxed.", "In the supercell the potential has 0.80 eV for the saddle that limits its own easiest path, and on the same structures, with no atom moved, a second potential, PET-OMat, has 0.77 eV."]}, "run_times": {"this_property": ["The learned potential PET-MAD, relaxations and nudged elastic bands for a vacancy's hops, then single points of the smaller cell in PET-OMat (95 atoms, at least 19 paths, minima and saddles relaxed again with 287 atoms): 11 min on 16 vCPUs (AMD EPYC).", "The learned potential PET-MAD, finite-difference Hessian to precondition DFT's steps, 8 runs (95 atoms): 90 s to 1.8 min each on 4 vCPUs (AMD EPYC), summing to 13 min.", "r²SCAN single point, 16 runs (95 atoms, 1 k-point, charged cell): 35 to 51 s each on 4 vCPUs (AMD EPYC), summing to 11 min.", "Together these used 4.5 vCPU-hours."]}}